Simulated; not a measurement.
{"property": "XPS core-level shifts at a defect", "host": "4H-SiC", "formula": "SiC", "space_group": "P6_3mc", "defect": "O on a site of C next to P on a site of C", "symbol": "O_C–P_C(+1)", "charge": 1, "series": ["Core-level shifts of O in 4H-SiC", "Core-level shifts of P in 4H-SiC", "Core-level shifts of the host's atoms around a guest on a site of C next to P on a site of C in 4H-SiC"], "method": "Every value is calculated by DFT, and not measured, in the plane-wave PAW program VASP 6.6.1. The cell has 160 sites, on a lattice from r²SCAN in our DFT code, with one mean-value k-point, a cutoff of 410 eV and the PAW files C, O, P_GW and Si_GW. The start is the lowest state of this charge in an earlier search of many sites, shapes and spins, in r²SCAN and HSE06. Its relaxation is in the meta-GGA r²SCAN, as a closed shell. That state's bonds, charges and core levels are used to choose at most three atoms, within 5.5 Å of the defect. On that structure, r²SCAN, the screened hybrid HSE06 and the GGA PBEsol give each one's binding energy as the difference of two total energies (ΔSCF), without and with a whole core hole. Its electron leaves the cell, the valence electrons relax, and the atoms and the other core electrons are held. The hole has no spin, and there is no spin–orbit coupling. Such an energy holds a constant of the PAW file, so only its shift is given, from a reference in the same supercell. Our own code aligns each cell with the perfect one by its far atoms' core levels, and takes out the potential of a charged defect's images, as Kumagai and Oba's point charges (Phys. Rev. B 89, 195205) in the crystal's calculated static permittivity. Bader charges are from critic2, with the smooth valence density summed in the whole density's basins, so they can differ from all-electron ones. The warm-ups start from neutral atoms' density, which in a charged cell draws a harmless warning from VASP's mixer (BRMIX).", "definitions": "A positive shift is to a higher binding energy. It's that between two peaks of one sample, with one Fermi level, in the limit of few defects. A defect that moves the Fermi level also moves all the peaks together, which isn't counted. A charged defect's own potential is counted, with no screening by free carriers or by a nearby defect of the other sign. The initial-state part is from the Kohn–Sham core level in the ground state, and the screening part is the rest, which is negative where the electrons screen the hole better than at the reference. The final state is the one that an SCF with a closed shell reached, and there are no satellites, widths or intensities. Few atoms lie beside a dilute defect, so a shift doesn't show that its peak could be seen. A small v is a vacancy.", "lab_check": "This method missed its lab check, whose mark was a mean miss of 25%. On 36 shifts of a host's atom with one or two known bonds changed, r²SCAN's mean miss was 0.63 eV, or 56% of the measured shifts' mean size (59% in HSE06 and 52% in PBEsol). Of the 34 that were measured at 0.3 eV or more, it gave 33 the right sign and 1 almost no shift, but it gave the smaller shift of Si–H in silicon the wrong sign. All are lines of O, C, Si, Ge or As, so no metal's line was checked, and none was measured at a lone defect in a bulk crystal. They are of the same bond at a surface, at an interface or in a film, where its strain, screening and charge differ. Our shift was too large in 13 of the 14 where our defect was charged (mostly O–H), and too small in 15 of the 22 where it was neutral. On 6 shifts between two forms of a guest, mostly in heavily doped or implanted samples, r²SCAN's mean miss was 2.55 eV (89%), with every sign right. Most of that miss is from two shifts in SiO₂ between forms of opposite charge, which it made about 2.5 times too large.", "known_error": "In our tests in r²SCAN, a cell about twice as large moved 35 shifts at 16 charged defects by a mean 0.02 eV (1.5% of their mean size) and at most 0.08, and 12 shifts at 6 neutral ones by a mean 0.04 eV (6%) and at most 0.15, at a deep defect in silicon. A cutoff of 600 eV with harder PAW files for the light elements moved 20 shifts by a mean 0.01 eV (0.7%). Like atoms' core levels in the perfect cells differ by up to 0.04 eV, and mostly by under 0.01, so a shift of under 0.1 eV means little. Searching 61 defects again, with three times the random moves, found a lower state at 7 of their 183 stable charges (4%).", "notes": ["In our tests on a few gas molecules, the frozen core of this PAW file for P made P 2p shifts about 8% larger than all-electron ΔSCF's in PySCF.", "In our tests on a few gas molecules, the frozen core of this PAW file for Si made Si 2p shifts about 10% larger than all-electron ΔSCF's in PySCF with bonds to F or Cl, and about 20% with bonds to O."], "lines": [{"line": "O 1s", "atom": "O1", "which": "the defect's own O", "neighbours_in_r²SCAN": "2 Si at 1.68 to 1.69 Å", "Bader_charge_in_r²SCAN_e": -1.66, "against": "the line of O_C(+2) in the same crystal", "shift_eV": {"r²SCAN": -2.29, "HSE06": -2.31, "PBEsol": -2.11}, "agreement_between_methods": "The three methods agree on the sign. They span 0.20 eV, or 9% of their mean size.", "parts_in_r²SCAN_eV": {"initial_state": -2.8, "screening": 0.51}, "alignment_and_images_included_in_r²SCAN_eV": -0.29, "reference_sites_in_r²SCAN": [{"neighbours": "4 Si at 2.00 to 2.02 Å", "Bader_charge_e": -1.66}]}, {"line": "P 2p", "atom": "P2", "which": "the defect's own P", "neighbours_in_r²SCAN": "4 Si at 2.16 to 2.24 Å", "Bader_charge_in_r²SCAN_e": -1.95, "against": "the line of P_Si(+1) in the same crystal", "shift_eV": {"r²SCAN": -3.02, "HSE06": -3.07, "PBEsol": -2.82}, "agreement_between_methods": "The three methods agree on the sign. They span 0.25 eV, or 8% of their mean size.", "parts_in_r²SCAN_eV": {"initial_state": -2.85, "screening": -0.17}, "alignment_and_images_included_in_r²SCAN_eV": 0.05, "reference_sites_in_r²SCAN": [{"neighbours": "4 C at 1.82 Å", "Bader_charge_e": 2.33}]}, {"line": "Si 2p", "atom": "Si8", "which": "the Si whose bonds the defect changes most, or one of several such, which is on or near a site of its own, 2.2 Å from the nearest part of the defect", "neighbours_in_r²SCAN": "2 C at 1.86 to 1.87 Å, 1 P at 2.24 Å, 1 O at 2.35 Å and 1 Si at 2.51 Å", "Bader_charge_in_r²SCAN_e": 1.87, "against": "the line of Si on the same kind of site in the perfect crystal", "shift_eV": {"r²SCAN": -0.04, "HSE06": 0.02, "PBEsol": 0.03}, "shift_from_the_mean_line_of_all_its_sites_eV": {"r²SCAN": -0.03, "HSE06": 0.03, "PBEsol": 0.05}, "agreement_between_methods": "The three methods agree that it's within 0.1 eV of zero. They span 0.07 eV.", "parts_in_r²SCAN_eV": {"initial_state": 0.36, "screening": -0.4}, "alignment_and_images_included_in_r²SCAN_eV": 0.38, "reference_sites_in_r²SCAN": [{"share": 0.5, "neighbours": "4 C at 1.88 to 1.89 Å", "Bader_charge_e": 2.74, "shift_from_the_mean_eV": -0.02}, {"is_this_atom's": true, "share": 0.5, "neighbours": "4 C at 1.89 to 1.90 Å", "Bader_charge_e": 2.73, "shift_from_the_mean_eV": 0.02}]}], "structure_in_r²SCAN": {"shape": "One O lies 0.70 Å from a 4-fold site of C, with 2 Si at 1.68 to 1.69 Å. One P lies on a 4-fold site of C, with 4 Si at 2.16 to 2.24 Å. Those two atoms are 2.94 Å apart. Of the host's other atoms, these have drawn together: Si–Si from 3.08 to 2.51 Å. The site of C that holds O is of kind 2 of 2, which has 4 Si at 1.89 Å in the perfect crystal. The site of C that holds P is of kind 2 of 2, which has 4 Si at 1.89 Å in the perfect crystal.", "largest_force_eV_per_Å": 0.03, "triplet_above_the_closed_shell_at_this_structure_and_k_point_eV": 2.64, "nearest_and_most_shifted_atoms": {"columns": "atom, x, y and z (Å from the defect's middle), Bader charge (e), and initial-state shift (eV; C 1s, O 1s, P 2p and Si 2p) from its own site in the perfect crystal, or for one of the defect's own atoms from its reference", "rows": ["O1 -0.445 -1.387 -0.211 -1.66 -2.80", "P2 0.445 1.387 0.212 -1.95 -2.85", "Si3 0.741 -2.088 0.756 +2.85 +0.88", "Si4 -0.831 -1.187 -1.842 +2.86 +0.87", "Si5 2.310 0.537 0.900 +2.66 +0.41", "Si6 0.593 1.528 -1.945 +2.69 +0.44", "Si7 0.563 3.469 0.898 +2.65 +0.42", "Si8 -1.397 0.385 1.009 +1.87 +0.36", "Si9 -2.571 -1.827 0.941 +2.20 +0.40", "C10 0.639 -3.831 0.179 -2.75 +0.18", "C11 -0.919 -2.941 -2.374 -2.75 +0.17", "C12 0.654 -0.257 -2.427 -2.75 +0.30", "C13 2.240 -1.171 0.178 -2.75 +0.30", "C14 -2.588 1.569 0.202 -2.73 +0.30", "Si15 2.182 -1.129 -1.721 +2.75 +0.42", "Si16 0.618 -3.814 -1.713 +2.75 +0.30", "C17 -2.443 -3.649 0.213 -2.66 +0.59", "C18 -2.426 -0.268 -2.262 -2.71 +0.68", "C19 0.568 -1.984 2.650 -2.70 +0.70", "C20 2.154 2.445 -2.352 -2.72 +0.47", "C21 3.705 1.543 0.196 -2.73 +0.46", "C22 2.125 4.216 0.199 -2.72 +0.47"]}, "references": {"O_C(+2)": "One O lies on a 4-fold site of C, with 4 Si at 2.00 to 2.02 Å. The site of C that holds O is of kind 1 of 2, which has 4 Si at 1.88 to 1.90 Å in the perfect crystal.", "P_Si(+1)": "One P lies on a 4-fold site of Si, with 4 C at 1.82 Å. The site of Si that holds P is of kind 1 of 2, which has 4 C at 1.88 to 1.89 Å in the perfect crystal."}, "primitive_cell_Å": ["3.0779 0.0000 0.0000", "-1.5390 2.6655 0.0000", "0.0000 0.0000 10.0772"], "supercell_matrix": [[0, 4, 0], [2, -1, -1], [-5, -2, 0]], "nearest_image_Å": 12.3}, "run_times": ["r²SCAN relaxation in VASP, with core levels and a triplet's single point, 3 runs (160 atoms): 224 to 726 s each on 16 vCPUs (AMD EPYC, Intel Xeon).", "r²SCAN relaxation of the perfect cell in VASP, with core levels and Bader charges (160 atoms): 369 s on 16 vCPUs (AMD EPYC).", "r²SCAN single point in VASP, and its Bader charges in critic2, 4 runs (160 atoms): 187 to 310 s each on 16 vCPUs (AMD EPYC).", "r²SCAN single points without a core hole and with each, in VASP, from a semilocal warm-up, 5 runs (160 atoms): 296 to 752 s each on 16 vCPUs (AMD EPYC).", "HSE06 single point without a core hole, in VASP, from a semilocal warm-up, 4 runs (160 atoms): 537 to 713 s each on 16 vCPUs (AMD EPYC).", "HSE06 single point with a core hole, in VASP, from a semilocal warm-up, 9 runs (160 atoms): 397 to 1,059 s each on 16 vCPUs (AMD EPYC, Intel Xeon).", "PBEsol single points without a core hole and with each, in VASP, from a semilocal warm-up, 5 runs (160 atoms): 113 to 280 s each on 16 vCPUs (AMD EPYC).", "PBEsol single point without a core hole, in VASP, from a semilocal warm-up (160 atoms): 72 s on 16 vCPUs (AMD EPYC)."]}